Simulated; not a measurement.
{"material": "amorphous Al₃O₃N", "defect": "C in place of Al", "method": "These results are calculated by density functional theory, in the hybrid HSE06 unless a key names another functional. The film is modelled by 6 periodic cells, with no surface, which were chosen from 12 for a low energy and a wide gap. First the learned potential PET-MAD-S 1.6 quenched them from the melt at about 60 K/ps, with springs to keep hot anions from pairing. r²SCAN then aged each by keeping whichever of over 100 local disturbances lowered it, and r²SCAN+rVV10 relaxed it to zero stress. Plain r²SCAN then relaxed its atoms once more. Each site is a random Al atom of a cell. The film only relaxes about the defect, and isn't melted or annealed with it, so an impurity that was there during growth may be bonded otherwise. Our plane-wave PAW DFT code relaxed each charge at fixed volume and spin, first in r²SCAN (500 eV) from distorted starts and from the neighbouring charges' structures, and then in HSE06 (450 eV) from the best of those, at the k-point (¼, ¼, ¼), with Γ too for the band edges. Spin–orbit coupling and zero-point motion are left out. Charged cells have Kumagai and Oba's correction, and vertical levels that of Gake et al., both in our own code, with the film's dielectric constants from perturbation theory in r²SCAN, at Γ in one to three of its cells.", "known_error": "In our tests, mostly on vacancies, H and main-group guests in oxides and nitrides, a site's thermodynamic level in HSE06 moved by 0.05 eV in VASP at the same structures (root mean square), by 0.2 in a cell four times as large, and by 0.2 with 60% more starts, which moved a mean of six sites by 0.1. Most hardly moved, and a few by 1 eV or more. Those starts moved HSE06's vertical levels by 0.4 eV, and formation energies in both HSE06 and r²SCAN by 0.2, apart from two sites in Si₃N₄. Where we compared them, HSE06's gaps of such cells lay from about 1.5 eV under measured ones (SiO₂ and AlN) to about 1 over (Nb₂O₅), so whether a level near an edge is in a real film's gap isn't settled.", "check_against_measurements": "We found no measured level of an identified defect in an amorphous nitride. In HSE06, eleven vertical levels in amorphous oxides were 0.9 eV from measured absorption, photoemission and detrapping energies (root mean square), which misses our bar of 0.6, though an absorption also has the attraction that these leave out. The error in a change was 1.2 eV, against 2.1 for predicting none. HSE06's thermodynamic levels in two silicate glasses failed against redox potentials in melts: under 80% of pairs were in order, and changes were worse than predicting none. A melt compensates each charge and these cells don't, and the errors follow the defect's charge, by about 1 eV for each unit.", "definitions": "A level is the Fermi level at which two relaxed charges are equal in energy, whatever barrier lies between them. A vertical level keeps the atoms of its first charge, and has no attraction between electron and hole. Each method's edges are its own highest filled and lowest empty levels of the same cell with nothing added. They can be tail states, and they and the film's own traps can lie on the miscoordinated atoms that a fast quench leaves. U is the level at which a charge gains an electron less that at which it loses one. It is given only at sites where every carrier is on or beside the defect, and the spin on the C changes in both steps with no bond between anions made or broken, so its mean needn't be the difference of the mean levels. A carrier counts as spread if under about half of it lies in a sphere of 15 atoms' volume. So small a cell can't hold a shallow, hydrogen-like state. A state with no unpaired electron is spin-restricted. Each method has its own state of each charge, which is the lowest that it found, except that one with a spread carrier has to be 0.7 eV lower to count, and one with a carrier trapped elsewhere 0.5 eV. Charges that weren't tried can be lower, as the film itself can trap further carriers. A bond is any contact within 0.45 Å of the covalent radii's sum that no third atom bridges at over 80°. Formation energies have the Fermi level at the method's own valence edge, and exchange atoms with graphite and fcc Al. They leave out what the glass itself gained, where undoing the defect shows a gain. If the C held all the change, its formal valence would be the charge plus 3.", "charges_tried": ["+1", "0", "−1"], "sites": 6, "levels": [{"charges": "+1/0", "above_valence_edge_in_hse06_ev": {"mean": 3.68, "standard_deviation": 0.66, "sites": 6}, "below_conduction_edge_in_hse06_ev": {"mean": 0.89, "standard_deviation": 0.43, "sites": 6}, "above_valence_edge_by_site_in_hse06_ev": [3.2, 4.3, 4.4, 3.53, 3.94, 2.71], "above_valence_edge_in_r2scan_ev": {"mean": 2.83, "standard_deviation": 0.68, "sites": 6}}, {"charges": "0/−1", "above_valence_edge_in_hse06_ev": {"mean": 2.46, "standard_deviation": 0.87, "sites": 6}, "below_conduction_edge_in_hse06_ev": {"mean": 2.11, "standard_deviation": 0.68, "sites": 6}, "above_valence_edge_by_site_in_hse06_ev": [1.81, 3.47, 3.12, 1.96, 3.07, 1.33], "above_valence_edge_in_r2scan_ev": {"mean": 1.76, "standard_deviation": 0.83, "sites": 6}}, {"charges": "+1/−1", "above_valence_edge_in_hse06_ev": {"mean": 3.07, "standard_deviation": 0.76, "sites": 6}, "below_conduction_edge_in_hse06_ev": {"mean": 1.5, "standard_deviation": 0.55, "sites": 6}, "above_valence_edge_by_site_in_hse06_ev": [2.51, 3.89, 3.76, 2.74, 3.5, 2.02], "above_valence_edge_in_r2scan_ev": {"mean": 2.29, "standard_deviation": 0.75, "sites": 6}}], "vertical_levels": [{"from_charge": "+1", "to_charge": "0", "above_valence_edge_in_hse06_ev": {"mean": 4.5, "standard_deviation": 0.37, "sites": 2}, "below_conduction_edge_in_hse06_ev": {"mean": -0.19, "standard_deviation": 0.13, "sites": 2}, "above_valence_edge_by_site_in_hse06_ev": [4.77, null, null, null, null, 4.24], "notes_on_hse06": ["At 2 of the 6 sites it lies within the conduction band.", "At 4 of the 6 sites there is no value, as a carrier lay away from the defect, the orbital nearest the gap wasn't the defect's, the changed state wasn't found on it, or a calculation failed. The mean leaves such sites out."]}, {"from_charge": "0", "to_charge": "+1", "above_valence_edge_in_hse06_ev": {"mean": 1.07, "standard_deviation": 1.1, "sites": 5}, "below_conduction_edge_in_hse06_ev": {"mean": 3.62, "standard_deviation": 1.06, "sites": 5}, "above_valence_edge_by_site_in_hse06_ev": [0.4, 2.17, 1.51, -0.51, 1.78, null], "notes_on_hse06": ["At 1 of the 6 sites it lies within the valence band.", "At 1 of the 6 sites there is no value, as a carrier lay away from the defect, the orbital nearest the gap wasn't the defect's, the changed state wasn't found on it, or a calculation failed. The mean leaves such sites out."]}, {"from_charge": "0", "to_charge": "−1", "above_valence_edge_in_hse06_ev": {"mean": 4.5, "standard_deviation": 1.11, "sites": 4}, "below_conduction_edge_in_hse06_ev": {"mean": 0.03, "standard_deviation": 0.77, "sites": 4}, "above_valence_edge_by_site_in_hse06_ev": [5.35, null, 5.47, 4.04, null, 3.14], "notes_on_hse06": ["At 2 of the 6 sites it lies within the conduction band.", "At 2 of the 6 sites there is no value, as a carrier lay away from the defect, the orbital nearest the gap wasn't the defect's, the changed state wasn't found on it, or a calculation failed. The mean leaves such sites out."]}, {"from_charge": "−1", "to_charge": "0", "above_valence_edge_in_hse06_ev": {"mean": 0.0, "standard_deviation": 0.19, "sites": 3}, "below_conduction_edge_in_hse06_ev": {"mean": 4.44, "standard_deviation": 0.24, "sites": 3}, "above_valence_edge_by_site_in_hse06_ev": [null, 0.11, null, 0.12, null, -0.22], "notes_on_hse06": ["At 3 of the 6 sites there is no value, as a carrier lay away from the defect, the orbital nearest the gap wasn't the defect's, the changed state wasn't found on it, or a calculation failed. The mean leaves such sites out.", "At 1 of the 6 sites it lies within the valence band."]}], "u_by_charge_in_hse06_ev": {"0": {"mean": -1.22, "standard_deviation": 0.3, "sites": 6}}, "states_in_hse06": [{"charge": "+1", "sites_where_it_is_the_lowest_of_the_charges_tried_somewhere_in_the_gap": 6, "sites_by_unpaired_electrons": {"0": 6}, "bonds_of_the_added_C": {"O": {"mean_number": 1.8, "mean_length_angstrom": 1.31}, "N": {"mean_number": 1.2, "mean_length_angstrom": 1.33}}, "formation_energy_in_r2scan_ev": {"mean": 4.63, "standard_deviation": 1.63, "sites": 6}}, {"charge": "0", "sites_by_where_its_carriers_lie": {"on or beside the defect": 6}, "sites_where_it_is_the_lowest_of_the_charges_tried_somewhere_in_the_gap": 0, "sites_by_unpaired_electrons": {"1": 6}, "sites_by_element_with_most_spin": {"C": 6}, "spin_on_the_added_C_where_the_state_has_unpaired_electrons": {"mean": 0.64, "standard_deviation": 0.03, "sites": 6}, "bonds_of_the_added_C": {"O": {"mean_number": 1.3, "mean_length_angstrom": 1.37}, "N": {"mean_number": 1.2, "mean_length_angstrom": 1.34}}, "formation_energy_in_r2scan_ev": {"mean": 7.46, "standard_deviation": 0.99, "sites": 6}}, {"charge": "−1", "sites_by_where_its_carriers_lie": {"on or beside the defect": 6}, "sites_where_it_is_the_lowest_of_the_charges_tried_somewhere_in_the_gap": 6, "sites_by_unpaired_electrons": {"0": 6}, "bonds_of_the_added_C": {"O": {"mean_number": 1.0, "mean_length_angstrom": 1.35}, "Al": {"mean_number": 0.8, "mean_length_angstrom": 2.11}, "N": {"mean_number": 0.8, "mean_length_angstrom": 1.28}}, "formation_energy_in_r2scan_ev": {"mean": 9.22, "standard_deviation": 0.44, "sites": 6}}], "film": {"cells": 6, "atoms_in_a_cell": {"Al": 48, "N": 16, "O": 48}, "atoms_of_all_its_cells_by_number_of_bonds_in_r2scan": {"Al": {"4": 186, "5": 93, "6": 9}, "N": {"3": 4, "4": 92}, "O": {"2": 8, "3": 255, "4": 25}}, "density_in_r2scan_rvv10_g_per_cm3": 3.16, "static_dielectric_constant_in_r2scan": 9.03, "electronic_dielectric_constant_in_r2scan": 3.19, "gap_in_hse06_ev": 4.57, "gap_in_r2scan_ev": 3.68, "cells_found_to_trap_one_hole_stably_with_nothing_added_in_hse06": "6 of 6", "level_of_that_hole_above_valence_edge_in_hse06_ev": {"mean": 0.97, "standard_deviation": 0.38, "sites": 6}, "cells_found_to_trap_one_electron_stably_with_nothing_added_in_hse06": "0 of 6"}, "run_times": ["a batch of r²SCAN relaxations in our DFT code, 105 runs (112 atoms): 11 to 506 s each on 16 vCPUs (AMD EPYC).", "a batch of r²SCAN single points in our DFT code, 6 runs (112 atoms): 9 to 14 s each on 16 vCPUs (AMD EPYC).", "a batch of HSE06 relaxations in our DFT code, 31 runs (112 atoms): 53 to 363 s each on 16 vCPUs (AMD EPYC).", "a batch of HSE06 single points in our DFT code, 12 runs (112 atoms): 21 to 415 s each on 16 vCPUs (AMD EPYC)."]}